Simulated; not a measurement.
{"formula": "MgNi2F6", "space_group": "P-31m", "property": "Bader charges", "method": {"name": "r²SCAN+U (U = 2.4 eV on Ni), with Bader's analysis of the density", "program": "our DFT code", "known_error": "In our tests on over 100 crystals, our DFT code's and VASP's mean charges of an element differed by 0.01 e in the median, and by about 0.3 e at most, in perchlorates, where our DFT code's match a calculation with all the electrons."}, "notes": ["A Bader charge is not an oxidation state: in a salt it's usually smaller, and in an alloy it also counts how the atoms share the space.", "Our own script averages the atoms' charges, and gives any maximum of the density on a bond between two like atoms of a non-metal or metalloid to those atoms.", "The remaining notes are on the crystal's structure and ground state.", "In our tests on five chlorides and bromides, the gap in r²SCAN with a U was up to 1.5 eV too narrow. We have tested no fluoride, whose gap may be several eV too narrow.", "r²SCAN+U can choose the wrong magnetic order, or give one to a crystal that really has none."], "caution": "The crystal's structure or ground state is in some doubt; see the notes after the results.", "values": {"mean_charges_e": {"Mg": 1.81, "Ni": 1.49, "F": -0.8}, "mean_basin_volumes_Å3": {"Mg": 4.6, "Ni": 8.6, "F": 12.6}}, "structure": {"cell": {"a": 5.041, "c": 4.436}, "sites": [["Mg", "1a", 0, 0, 0], ["Ni", "2d", "1/3", "2/3", 0.5], ["F", "6k", 0.3305, 0, 0.2554]], "relaxed_in": "r²SCAN+U (U = 2.4 eV on Ni)", "starting_structure": "a calculated one from the Alexandria database"}, "ground_state": {"method": "r²SCAN+U", "program": "our DFT code", "energy_above_hull_meV_per_atom": 28, "magnetic_order": "antiferromagnetic", "kind_of_order_is_decided_in_this_method": false}, "notes_on_the_results": {"notes": ["The remaining notes are on the crystal's structure and ground state.", "The magnetic order is undecided, since the lowest states are too close to rank with confidence.", "The gap depends on the order: in r²SCAN+U and on the same k-points, another state, with a net moment of 4.0 μB per formula unit, has a gap that is 0.15 eV narrower."]}, "run_times": {"this_property": ["Our DFT code, r²SCAN+U single point with Bader charges (18 atoms, 320 k-points, spin-polarised): 16 s on 16 vCPUs (AMD EPYC)."]}}